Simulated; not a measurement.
{"series": "A molecule breaks one of a surface atom's bonds (the etchant: HF; the proton's relay: none; the atom's end groups: Cl₃; the atom's bonds to the solid: 1; the earlier steps: 2 × Cl₂; the kind of bond: one to the solid)", "what_changes": "the surface and its site", "about": "These values are gathered from the members' own records, and the series may have further members that aren't given here. A pair of members is compared in the methods that have both. The methods disagree on it if two put it in opposite orders, each by more than any stated margin, and it's otherwise too close to tell if one is within that margin. Signs are counted likewise. A percentage is null where the mean size is within the margin. Agreement between methods doesn't show that they're right.", "quantities": [{"quantity": "the adsorption energy, in eV", "methods_and_checks": ["Plane-wave PAW DFT on slabs in VASP 6.6.1, with no zero-point terms. A learned potential proposed the structures, r²SCAN+rVV10 converged them, and any other method is a single point on those. Where 17 saddles from the same search were set against experiments, mostly for small molecules on silicon and metals, r²SCAN+rVV10's energy from the gas was off by 0.38 eV on average (70% of their mean size), and too low in 16. Against seven measured activation energies of eliminations from silanes, halodisilanes and germanes in the gas, r²SCAN+rVV10 with zero-point terms was off by 0.18 eV on average (8%), and missed our mark on the changes between like reactions (0.28 eV off, or about 100% of their mean size). On those molecules ωB97M-V (7%) and CCSD(T) (5%) met our marks. The highest step of one atom's removal didn't predict the measured activation energies of eight whole etches of Si and SiO₂, and missed our mark. Three of those, all by halogens or their atoms, had a stage for which no path to a stable product was found, and the other five were off by 0.8 eV on average (about 80%). These checks, and any counts of repeated searches, are from calculations in our DFT code, another code. The quickest 26 of 28 steps that were searched afresh in both codes had the same sort of outcome, though in one a search found only a part of the path. Their r²SCAN+rVV10 barriers and other energies differed by a mean 0.018 eV (under 2%), and by at most 0.05 eV but for two reaction energies (0.13 and 0.28 eV), whose searches probably found different products. The other 2 weren't compared. RPBE has no dispersion term, so can put a state that dispersion binds, as it does a large adsorbed molecule, far too high. The methods' agreement is therefore also counted without it."], "members": [{"member": "Ge(100)-(2×1), with one Cl on each dimer atom; site 1; (*Ge)GeCl₃; bond to *Ge (a back bond)", "note": "Its own record lists a doubt. Earlier steps left its group in a pit, and the value includes the relief of any strain there. Its layer is crowded, and the value includes that strain or its relief.", "r²SCAN+rVV10": -0.42, "HSE06-D3(BJ)": -0.27, "rev-vdW-DF2": -0.35, "RPBE": 0.08}, {"member": "Si(100)-(2×1), with one Cl on each dimer atom; site 1; (*Si)SiCl₃; bond to *Si (a back bond)", "note": "Its own record lists a doubt. Earlier steps left its group in a pit, and the value includes the relief of any strain there. Its layer is crowded, and the value includes that strain or its relief.", "r²SCAN+rVV10": -0.23, "HSE06-D3(BJ)": -0.18, "rev-vdW-DF2": -0.21, "RPBE": -0.03}], "agreement": {"margin": 0.03, "all methods but RPBE": {"on_each_member's_sign": {"agree": 2, "disagree": 0}, "on_each_pair's_order": {"agree": 1, "disagree": 0}}, "all methods": {"on_each_member's_sign": {"agree": 0, "disagree": 1, "too_close_to_tell": 1}, "on_each_pair's_order": {"agree": 0, "disagree": 1}}, "HSE06-D3(BJ) against r²SCAN+rVV10": {"on_each_member's_sign": {"agree": 2, "disagree": 0}, "on_each_pair's_order": {"agree": 1, "disagree": 0}, "mean_difference": 0.1, "mean_absolute_difference_as_percent_of_the_mean_size": 30.8, "mean_absolute_difference_in_changes_between_members_as_percent_of_their_mean_size": 52.6}, "rev-vdW-DF2 against r²SCAN+rVV10": {"on_each_member's_sign": {"agree": 2, "disagree": 0}, "on_each_pair's_order": {"agree": 1, "disagree": 0}, "mean_difference": 0.045, "mean_absolute_difference_as_percent_of_the_mean_size": 13.8, "mean_absolute_difference_in_changes_between_members_as_percent_of_their_mean_size": 26.3}, "RPBE against r²SCAN+rVV10": {"on_each_member's_sign": {"agree": 0, "disagree": 1, "too_close_to_tell": 1}, "on_each_pair's_order": {"agree": 0, "disagree": 1}, "mean_difference": 0.35, "mean_absolute_difference_as_percent_of_the_mean_size": 107.7, "mean_absolute_difference_in_changes_between_members_as_percent_of_their_mean_size": 157.9}}}, {"quantity": "the reaction energy, in eV", "methods_and_checks": ["Plane-wave PAW DFT on slabs in VASP 6.6.1, with no zero-point terms. A learned potential proposed the structures, r²SCAN+rVV10 converged them, and any other method is a single point on those. Where 17 saddles from the same search were set against experiments, mostly for small molecules on silicon and metals, r²SCAN+rVV10's energy from the gas was off by 0.38 eV on average (70% of their mean size), and too low in 16. Against seven measured activation energies of eliminations from silanes, halodisilanes and germanes in the gas, r²SCAN+rVV10 with zero-point terms was off by 0.18 eV on average (8%), and missed our mark on the changes between like reactions (0.28 eV off, or about 100% of their mean size). On those molecules ωB97M-V (7%) and CCSD(T) (5%) met our marks. The highest step of one atom's removal didn't predict the measured activation energies of eight whole etches of Si and SiO₂, and missed our mark. Three of those, all by halogens or their atoms, had a stage for which no path to a stable product was found, and the other five were off by 0.8 eV on average (about 80%). These checks, and any counts of repeated searches, are from calculations in our DFT code, another code. The quickest 26 of 28 steps that were searched afresh in both codes had the same sort of outcome, though in one a search found only a part of the path. Their r²SCAN+rVV10 barriers and other energies differed by a mean 0.018 eV (under 2%), and by at most 0.05 eV but for two reaction energies (0.13 and 0.28 eV), whose searches probably found different products. The other 2 weren't compared. RPBE has no dispersion term, so can put a state that dispersion binds, as it does a large adsorbed molecule, far too high. The methods' agreement is therefore also counted without it."], "members": [{"member": "Ge(100)-(2×1), with one Cl on each dimer atom; site 1; (*Ge)GeCl₃; bond to *Ge (a back bond)", "note": "Its own record lists a doubt. Earlier steps left its group in a pit, and the value includes the relief of any strain there. Its layer is crowded, and the value includes that strain or its relief.", "r²SCAN+rVV10": -1.34, "HSE06-D3(BJ)": -1.14, "rev-vdW-DF2": -1.02, "RPBE": -2.7}, {"member": "Si(100)-(2×1), with one Cl on each dimer atom; site 1; (*Si)SiCl₃; bond to *Si (a back bond)", "note": "Its own record lists a doubt. Earlier steps left its group in a pit, and the value includes the relief of any strain there. Its layer is crowded, and the value includes that strain or its relief.", "r²SCAN+rVV10": -3.52, "HSE06-D3(BJ)": -3.12, "rev-vdW-DF2": -3.08, "RPBE": -4.81}], "agreement": {"margin": 0.03, "all methods but RPBE": {"on_each_member's_sign": {"agree": 2, "disagree": 0}, "on_each_pair's_order": {"agree": 1, "disagree": 0}}, "all methods": {"on_each_member's_sign": {"agree": 2, "disagree": 0}, "on_each_pair's_order": {"agree": 1, "disagree": 0}}, "HSE06-D3(BJ) against r²SCAN+rVV10": {"on_each_member's_sign": {"agree": 2, "disagree": 0}, "on_each_pair's_order": {"agree": 1, "disagree": 0}, "mean_difference": 0.3, "mean_absolute_difference_as_percent_of_the_mean_size": 12.3, "mean_absolute_difference_in_changes_between_members_as_percent_of_their_mean_size": 9.2}, "rev-vdW-DF2 against r²SCAN+rVV10": {"on_each_member's_sign": {"agree": 2, "disagree": 0}, "on_each_pair's_order": {"agree": 1, "disagree": 0}, "mean_difference": 0.38, "mean_absolute_difference_as_percent_of_the_mean_size": 15.6, "mean_absolute_difference_in_changes_between_members_as_percent_of_their_mean_size": 5.5}, "RPBE against r²SCAN+rVV10": {"on_each_member's_sign": {"agree": 2, "disagree": 0}, "on_each_pair's_order": {"agree": 1, "disagree": 0}, "mean_difference": -1.32, "mean_absolute_difference_as_percent_of_the_mean_size": 54.5, "mean_absolute_difference_in_changes_between_members_as_percent_of_their_mean_size": 3.2}}}]}